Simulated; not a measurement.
{"formula": "SrHg2F8", "space_group": "I422", "property": "orbital make-up of the electronic states", "method": {"name": "r²SCAN, with Löwdin's projections of the states", "program": "our DFT code", "known_error": "In our tests on 61 crystals, our DFT code and VASP agreed within 0.05 eV on a centre and 1 point on a share nine times in ten, but another choice of orbitals often changes a share by 10 to 60% of itself, and typically moves a centre by 0.1 eV, or by 0.3 for an early metal's d and 0.7 for a metal's p."}, "notes": ["Our DFT code projects the states on free atoms' orbitals, made orthogonal by Löwdin's method, and our own script averages over energy, so counts and shares are approximate.", "A shell's centre is the mean energy of the middle 80% of its filled states, over all its element's atoms, and its marks are the means around their 10% and 90% points. Its count includes its share of the bonds, so a formally empty shell has one too.", "What a shell has below the lowest energy that is counted, as in the 2s bands of N, O and F, is left out, so its count can be short.", "Energies are from the valence-band top, and states are counted down to −12 eV, or −17 for Hg 5d. A shell may have gaps between its marks, so its centre is a mean and needn't be a level. Weight in a distant band can pull a mark far out, and the centre too.", "The shares of the highest filled and the lowest empty state are means over any states that are degenerate with them. Those within 0.3 eV can differ, since a flatter band nearby can outweigh that state.", "The rest of the states lies in shells that aren't named, such as most elements' outer s, or in no orbital, as between the atoms. Most metals' empty p shells aren't projected on, so their neighbours' counts and shares take in part of that weight.", "The empty d shell of Sr is projected on for the shares, and not for the counts.", "The d shell of Sr is wide enough to take in part of the neighbours' states, so its weight in the filled states can be too high.", "These states are calculated without spin–orbit coupling, which would split Hg 5d.", "The remaining notes are on the crystal's structure and ground state.", "r²SCAN can choose the wrong magnetic order, or give one to a crystal that really has none."], "structure": {"cell": {"a": 5.618, "c": 11.589}, "sites": [["Sr", "2a", 0, 0, 0], ["Hg", "4d", 0, 0.5, 0.25], ["F", "16k", 0.1856, 0.2992, 0.8678]], "relaxed_in": "r²SCAN", "starting_structure": "a calculated one from the Alexandria database"}, "values": {"filled_shells": {"Hg 5d": {"electrons_per_atom": 9.5, "centre_eV": -5.1, "lower_mark_eV": -6.3, "upper_mark_eV": -1.9}, "F 2p": {"electrons_per_atom": 5.6, "centre_eV": -2.25, "lower_mark_eV": -4.8, "upper_mark_eV": -1.2}}, "shares_within_0.3_eV_of_the_valence_band_top_percent": {"F 2p": 66, "Hg 5d": 32, "Sr 4d": 1, "the rest": 2}, "shares_within_0.3_eV_of_the_conduction_band_bottom_percent": {"F 2p": 63, "Hg 5d": 34, "Sr 4d": 1, "the rest": 2}, "shares_of_the_highest_filled_state_percent": {"F 2p": 67, "Hg 5d": 31, "the rest": 1}, "shares_of_the_lowest_empty_state_percent": {"F 2p": 63, "Hg 5d": 34, "Sr 4d": 1, "the rest": 2}}, "ground_state": {"method": "r²SCAN", "program": "our DFT code", "energy_above_hull_meV_per_atom": 16, "magnetic_order": "antiferromagnetic"}, "notes_on_the_results": {"notes": ["The remaining notes are on the crystal's structure and ground state.", "At its size, the gap in r²SCAN is typically 20 to 40% too narrow, by our tests, and can be under half the real one."]}, "run_times": {"this_property": ["Our DFT code, r²SCAN single point with density of states, 2 runs (22 atoms, 75 k-points, 500-point k-mesh for the density of states, spin-polarised): 1.9 to 2.4 min each on 16 vCPUs (Intel Xeon).", "Of these, the runs added for the analysis of the shells (methods run: r²SCAN) used 39 vCPU-minutes.", "Of these, the runs added for the analysis of the band edges (methods run: r²SCAN) used 31 vCPU-minutes.", "A calculation may also rest on runs that weren't added for it."]}}